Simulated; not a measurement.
{"material": "amorphous B₀.₆Sc₀.₄O₁.₅ on 4H-SiC", "family": "amorphous insulators on GaN and silicon carbide", "design": {"channel": "4H-SiC", "host": "B", "guest": "Sc", "share": 0.4, "nitrogen": 0}, "what": "one periodic stack of amorphous B₀.₆Sc₀.₄O₁.₅ and 4H-SiC(0001), with two interfaces", "formula": "Sc18B26C120H24O78Si120", "method": "Quenched from the melt with the learned potential PET-MAD, and partly relaxed in r²SCAN with the channel's inner planes held. The barriers use this stack's line-up, HSE06 edges for the channel, and dielectric-dependent PBE0 edges for the vibrating glass. The channel is two mirrored halves, whose backs are capped with hydrogen and face each other across a gap.", "check_against_measurements": {"summary": "Barriers for holes were compared with 18 photoemission values from three groups, mostly of simple oxides on GaN. A change of insulator within one group's values was 0.63 eV off, against 1.03 eV for predicting no change, but among the metal oxides alone it was hardly better than predicting no change. Barriers for electrons failed the same check (1.6 eV off, no better than no change), and oxynitrides, the interface's own dipole and the other properties are unchecked.", "properties": {"barrier for holes": {"bar": "missed, with an error in a change of 0.63 eV, where 0.5 was allowed and predicting no change gives 1.03", "least_change_taken_as_resolved": "0.65 eV"}}, "failed": {"barrier for electrons": "an error in a change of 1.63 eV, against a bar of 0.50 and 1.60 for predicting no change"}}, "known_limit": "Against 12 measured cases on GaN and SiC, ten of this method's conduction edges were within about 0.8 eV, as often high as low. MgO's was about 3 eV too low, and that of an oxide of Al and Ti 1.5 eV too high. So a change in the barrier for electrons between insulators was no better than predicting none.", "caveats": ["By our own rule, a cell is partly crystallised if its cations' strongest Bragg peak is over half a perfect crystal's. Glassy ones have 0.15 to 0.4 of it, and some lie between.", "The hybrid's gaps of these glasses can miss those of real films by about 2 eV either way. Silica's is 9.9 eV against a measured 8.9 (Afanas'ev and Stesmans, 2000), and MgO's barriers on GaN are 2.3 eV for holes and 0.1 for electrons, against a measured 1.2 and 2.8 (Supardan and colleagues, 2019)."], "quench_ps": 13.8, "partly_crystallised": false, "strongest_bragg_peak_of_the_cations": 0.154, "barriers_ev": {"electrons": 1.413, "holes": 3.207}, "r2scan_gap_at_one_k_point_ev": 2.512, "largest_force_left_ev_angstrom": 0.11, "structure_from_learned_potential": {"lattice_angstrom": [[9.228, 5.328, 0.0], [-9.228, 5.328, 0.0], [0.0, 0.0, 45.17]], "sites_fractional": [["Si", 1.0, 0.5013, 0.607], ["Si", 0.1662, 0.8324, 0.6069], ["Si", 0.0002, 0.0025, 0.6065], ["Si", 0.1685, 0.3349, 0.604], ["Si", 0.3296, 0.6586, 0.6068], ["Si", 0.3286, 0.164, 0.607], ["Si", 0.492, 0.499, 0.6056], ["Si", 0.6679, 0.8307, 0.6068], ["Si", 0.498, 0.0004, 0.6066], ["Si", 0.6643, 0.3342, 0.6072], ["Si", 0.8277, 0.6701, 0.6073], ["Si", 0.8331, 0.1655, 0.6066], ["C", 0.1662, 0.6659, 0.5929], ["C", 0.3324, 0.0, 0.5925], ["C", 0.1659, 0.1667, 0.5917], ["C", 0.3307, 0.4991, 0.5899], ["C", 0.4988, 0.8318, 0.5946], ["C", 0.4975, 0.3322, 0.5937], ["C", 0.6622, 0.664, 0.592], ["C", 0.8318, 0.999, 0.5926], ["C", 0.6659, 0.1681, 0.5932], ["C", 0.8314, 0.5021, 0.5944], ["C", 0.9981, 0.833, 0.5936], ["C", 0.9988, 0.3337, 0.593], ["Si", 0.1667, 0.6664, 0.5512], ["Si", 0.3331, 0.0001, 0.551], ["Si", 0.1668, 0.1665, 0.5505], ["Si", 0.333, 0.5001, 0.5497], ["Si", 0.4997, 0.8329, 0.5516], ["Si", 0.4994, 0.3328, 0.5513], ["Si", 0.6659, 0.6663, 0.5507], ["Si", 0.833, 0.9997, 0.551], ["Si", 0.6663, 0.167, 0.5512], ["Si", 0.8329, 0.5006, 0.5515], ["Si", 0.9995, 0.8332, 0.5514], ["Si", 0.9998, 0.3336, 0.551], ["C", 0.1667, 0.5, 0.5371], ["C", 0.3333, 0.8333, 0.5371], ["C", 0.1667, 1.0, 0.5371], ["C", 0.3333, 0.3333, 0.5371], ["C", 0.5, 0.6667, 0.5371], ["C", 0.5, 0.1667, 0.5371], ["C", 0.6667, 0.5, 0.5371], ["C", 0.8333, 0.8333, 0.5371], ["C", 0.6667, 1.0, 0.5371], ["C", 0.8333, 0.3333, 0.5371], ["C", 0.0, 0.6667, 0.5371], ["C", 0.0, 0.1667, 0.5371], ["Si", 0.1667, 0.5, 0.4952], ["Si", 0.3333, 0.8333, 0.4952], ["Si", 0.1667, 1.0, 0.4952], ["Si", 0.3333, 0.3333, 0.4952], ["Si", 0.5, 0.6667, 0.4952], ["Si", 0.5, 0.1667, 0.4952], ["Si", 0.6667, 0.5, 0.4952], ["Si", 0.8333, 0.8333, 0.4952], ["Si", 0.6667, 1.0, 0.4952], ["Si", 0.8333, 0.3333, 0.4952], ["Si", 0.0, 0.6667, 0.4952], ["Si", 0.0, 0.1667, 0.4952], ["C", 0.1667, 0.6667, 0.4812], ["C", 0.3333, 0.0, 0.4812], ["C", 0.1667, 0.1667, 0.4812], ["C", 0.3333, 0.5, 0.4812], ["C", 0.5, 0.8333, 0.4812], ["C", 0.5, 0.3333, 0.4812], ["C", 0.6667, 0.6667, 0.4812], ["C", 0.8333, 0.0, 0.4812], ["C", 0.6667, 0.1667, 0.4812], ["C", 0.8333, 0.5, 0.4812], ["C", 0.0, 0.8333, 0.4812], ["C", 0.0, 0.3333, 0.4812], ["Si", 0.1667, 0.6667, 0.4395], ["Si", 0.3333, 0.0, 0.4395], ["Si", 0.1667, 0.1667, 0.4395], ["Si", 0.3333, 0.5, 0.4395], ["Si", 0.5, 0.8333, 0.4395], ["Si", 0.5, 0.3333, 0.4395], ["Si", 0.6667, 0.6667, 0.4395], ["Si", 0.8333, 0.0, 0.4395], ["Si", 0.6667, 0.1667, 0.4395], ["Si", 0.8333, 0.5, 0.4395], ["Si", 0.0, 0.8333, 0.4395], ["Si", 0.0, 0.3333, 0.4395], ["C", 1.0, 0.5, 0.4256], ["C", 0.1667, 0.8333, 0.4256], ["C", 0.0, 0.0, 0.4256], ["C", 0.1667, 0.3333, 0.4256], ["C", 0.3333, 0.6667, 0.4256], ["C", 0.3333, 0.1667, 0.4256], ["C", 0.5, 0.5, 0.4256], ["C", 0.6667, 0.8333, 0.4256], ["C", 0.5, 1.0, 0.4256], ["C", 0.6667, 0.3333, 0.4256], ["C", 0.8333, 0.6667, 0.4256], ["C", 0.8333, 0.1667, 0.4256], ["Si", 1.0, 0.5, 0.3837], ["Si", 0.1667, 0.8333, 0.3837], ["Si", 0.0, 0.0, 0.3837], ["Si", 0.1667, 0.3333, 0.3837], ["Si", 0.3333, 0.6667, 0.3837], ["Si", 0.3333, 0.1667, 0.3837], ["Si", 0.5, 0.5, 0.3837], ["Si", 0.6667, 0.8333, 0.3837], ["Si", 0.5, 1.0, 0.3837], ["Si", 0.6667, 0.3333, 0.3837], ["Si", 0.8333, 0.6667, 0.3837], ["Si", 0.8333, 0.1667, 0.3837], ["C", 0.1667, 0.6667, 0.3698], ["C", 0.3333, 0.0, 0.3698], ["C", 0.1667, 0.1667, 0.3698], ["C", 0.3333, 0.5, 0.3698], ["C", 0.5, 0.8333, 0.3698], ["C", 0.5, 0.3333, 0.3698], ["C", 0.6667, 0.6667, 0.3698], ["C", 0.8333, 0.0, 0.3698], ["C", 0.6667, 0.1667, 0.3698], ["C", 0.8333, 0.5, 0.3698], ["C", 0.0, 0.8333, 0.3698], ["C", 0.0, 0.3333, 0.3698], ["H", 0.1667, 0.6667, 0.3461], ["H", 0.3333, 0.0, 0.3461], ["H", 0.1667, 0.1667, 0.3461], ["H", 0.3333, 0.5, 0.3461], ["H", 0.5, 0.8333, 0.3461], ["H", 0.5, 0.3333, 0.3461], ["H", 0.6667, 0.6667, 0.3461], ["H", 0.8333, 0.0, 0.3461], ["H", 0.6667, 0.1667, 0.3461], ["H", 0.8333, 0.5, 0.3461], ["H", 0.0, 0.8333, 0.3461], ["H", 0.0, 0.3333, 0.3461], ["Si", 0.0006, 0.5051, 0.9988], ["Si", 0.1676, 0.8362, 0.9985], ["Si", 0.0028, 0.0052, 0.9986], ["Si", 0.171, 0.3422, 0.0], ["Si", 0.3321, 0.6666, 0.0023], ["Si", 0.3395, 0.1713, 0.9976], ["Si", 0.5022, 0.5082, 0.0], ["Si", 0.6684, 0.8366, 0.9995], ["Si", 0.5002, 0.0006, 0.0002], ["Si", 0.6682, 0.3369, 0.0001], ["Si", 0.8353, 0.6695, 0.0007], ["Si", 0.8344, 0.1714, 0.9991], ["C", 0.1673, 0.6701, 0.014], ["C", 0.3341, 0.0035, 0.0129], ["C", 0.1719, 0.1728, 0.012], ["C", 0.3356, 0.5031, 0.0153], ["C", 0.5001, 0.8343, 0.0141], ["C", 0.5005, 0.3378, 0.0132], ["C", 0.6693, 0.6711, 0.0142], ["C", 0.8351, 0.0045, 0.013], ["C", 0.6669, 0.1683, 0.0136], ["C", 0.8348, 0.5022, 0.0144], ["C", 0.0021, 0.8379, 0.0134], ["C", 0.0014, 0.3372, 0.013], ["Si", 0.1663, 0.6673, 0.0556], ["Si", 0.3332, 0.0007, 0.0551], ["Si", 0.1681, 0.1678, 0.0549], ["Si", 0.3338, 0.5001, 0.0564], ["Si", 0.5, 0.8335, 0.0558], ["Si", 0.4996, 0.3339, 0.0553], ["Si", 0.6672, 0.6673, 0.0557], ["Si", 0.8337, 0.0008, 0.0551], ["Si", 0.6668, 0.1669, 0.0555], ["Si", 0.8337, 0.5003, 0.0557], ["Si", 0.0004, 0.8342, 0.0553], ["Si", 0.0, 0.334, 0.0552], ["C", 0.1667, 0.5, 0.0696], ["C", 0.3333, 0.8333, 0.0696], ["C", 0.1667, 1.0, 0.0696], ["C", 0.3333, 0.3333, 0.0696], ["C", 0.5, 0.6667, 0.0696], ["C", 0.5, 0.1667, 0.0696], ["C", 0.6667, 0.5, 0.0696], ["C", 0.8333, 0.8333, 0.0696], ["C", 0.6667, 1.0, 0.0696], ["C", 0.8333, 0.3333, 0.0696], ["C", 0.0, 0.6667, 0.0696], ["C", 0.0, 0.1667, 0.0696], ["Si", 0.1667, 0.5, 0.1115], ["Si", 0.3333, 0.8333, 0.1115], ["Si", 0.1667, 1.0, 0.1115], ["Si", 0.3333, 0.3333, 0.1115], ["Si", 0.5, 0.6667, 0.1115], ["Si", 0.5, 0.1667, 0.1115], ["Si", 0.6667, 0.5, 0.1115], ["Si", 0.8333, 0.8333, 0.1115], ["Si", 0.6667, 1.0, 0.1115], ["Si", 0.8333, 0.3333, 0.1115], ["Si", 0.0, 0.6667, 0.1115], ["Si", 0.0, 0.1667, 0.1115], ["C", 0.1667, 0.6667, 0.1254], ["C", 0.3333, 0.0, 0.1254], ["C", 0.1667, 0.1667, 0.1254], ["C", 0.3333, 0.5, 0.1254], ["C", 0.5, 0.8333, 0.1254], ["C", 0.5, 0.3333, 0.1254], ["C", 0.6667, 0.6667, 0.1254], ["C", 0.8333, 0.0, 0.1254], ["C", 0.6667, 0.1667, 0.1254], ["C", 0.8333, 0.5, 0.1254], ["C", 0.0, 0.8333, 0.1254], ["C", 0.0, 0.3333, 0.1254], ["Si", 0.1667, 0.6667, 0.1672], ["Si", 0.3333, 0.0, 0.1672], ["Si", 0.1667, 0.1667, 0.1672], ["Si", 0.3333, 0.5, 0.1672], ["Si", 0.5, 0.8333, 0.1672], ["Si", 0.5, 0.3333, 0.1672], ["Si", 0.6667, 0.6667, 0.1672], ["Si", 0.8333, 0.0, 0.1672], ["Si", 0.6667, 0.1667, 0.1672], ["Si", 0.8333, 0.5, 0.1672], ["Si", 0.0, 0.8333, 0.1672], ["Si", 0.0, 0.3333, 0.1672], ["C", 1.0, 0.5, 0.181], ["C", 0.1667, 0.8333, 0.181], ["C", 0.0, 0.0, 0.181], ["C", 0.1667, 0.3333, 0.181], ["C", 0.3333, 0.6667, 0.181], ["C", 0.3333, 0.1667, 0.181], ["C", 0.5, 0.5, 0.181], ["C", 0.6667, 0.8333, 0.181], ["C", 0.5, 1.0, 0.181], ["C", 0.6667, 0.3333, 0.181], ["C", 0.8333, 0.6667, 0.181], ["C", 0.8333, 0.1667, 0.181], ["Si", 1.0, 0.5, 0.223], ["Si", 0.1667, 0.8333, 0.223], ["Si", 0.0, 0.0, 0.223], ["Si", 0.1667, 0.3333, 0.223], ["Si", 0.3333, 0.6667, 0.223], ["Si", 0.3333, 0.1667, 0.223], ["Si", 0.5, 0.5, 0.223], ["Si", 0.6667, 0.8333, 0.223], ["Si", 0.5, 1.0, 0.223], ["Si", 0.6667, 0.3333, 0.223], ["Si", 0.8333, 0.6667, 0.223], ["Si", 0.8333, 0.1667, 0.223], ["C", 0.1667, 0.6667, 0.2369], ["C", 0.3333, 0.0, 0.2369], ["C", 0.1667, 0.1667, 0.2369], ["C", 0.3333, 0.5, 0.2369], ["C", 0.5, 0.8333, 0.2369], ["C", 0.5, 0.3333, 0.2369], ["C", 0.6667, 0.6667, 0.2369], ["C", 0.8333, 0.0, 0.2369], ["C", 0.6667, 0.1667, 0.2369], ["C", 0.8333, 0.5, 0.2369], ["C", 0.0, 0.8333, 0.2369], ["C", 0.0, 0.3333, 0.2369], ["H", 0.1667, 0.6667, 0.2606], ["H", 0.3333, 0.0, 0.2606], ["H", 0.1667, 0.1667, 0.2606], ["H", 0.3333, 0.5, 0.2606], ["H", 0.5, 0.8333, 0.2606], ["H", 0.5, 0.3333, 0.2606], ["H", 0.6667, 0.6667, 0.2606], ["H", 0.8333, 0.0, 0.2606], ["H", 0.6667, 0.1667, 0.2606], ["H", 0.8333, 0.5, 0.2606], ["H", 0.0, 0.8333, 0.2606], ["H", 0.0, 0.3333, 0.2606], ["O", 0.1793, 0.8368, 0.6424], ["Sc", 0.6694, 0.5823, 0.7229], ["O", 0.0797, 0.1245, 0.8769], ["O", 0.9839, 0.0761, 0.7947], ["O", 0.6894, 0.1587, 0.8576], ["O", 0.0494, 0.2526, 0.756], ["O", 0.4272, 0.5046, 0.7804], ["O", 0.0032, 0.5063, 0.6429], ["O", 0.9994, 0.0549, 0.7046], ["O", 0.4659, 0.0953, 0.9211], ["O", 0.7283, 0.7621, 0.7471], ["O", 0.9846, 0.2215, 0.9211], ["O", 0.5689, 0.0604, 0.8107], ["B", 0.4409, 0.4161, 0.8666], ["Sc", 0.7221, 0.5162, 0.8341], ["Sc", 0.1823, 0.505, 0.8807], ["O", 0.3568, 0.1176, 0.7737], ["O", 0.685, 0.8199, 0.6428], ["B", 0.9778, 0.5007, 0.6723], ["O", 0.316, 0.4636, 0.683], ["O", 0.4943, 0.5591, 0.876], ["Sc", 0.0051, 0.6764, 0.9389], ["O", 0.0427, 0.5816, 0.8978], ["O", 0.5001, 0.0128, 0.6433], ["B", 0.7418, 0.7478, 0.6588], ["B", 0.0247, 0.7446, 0.8101], ["B", 0.538, 0.912, 0.8139], ["Sc", 0.6427, 0.2801, 0.8919], ["O", 0.807, 0.6799, 0.6436], ["O", 0.2833, 0.5299, 0.9203], ["O", 0.3302, 0.6749, 0.7058], ["B", 0.4422, 0.199, 0.9362], ["B", 0.5595, 0.5069, 0.7811], ["O", 0.8217, 0.03, 0.7573], ["B", 0.8113, 0.4427, 0.7421], ["O", 0.6624, 0.3291, 0.6446], ["O", 0.6606, 0.5985, 0.8008], ["Sc", 0.7859, 0.9263, 0.7186], ["O", 0.5191, 0.0297, 0.7469], ["B", 0.3537, 0.5611, 0.7049], ["O", 0.3535, 0.1716, 0.9603], ["B", 0.101, 0.3863, 0.7689], ["O", 0.8286, 0.1816, 0.963], ["B", 0.3616, 0.5155, 0.7559], ["O", 0.8255, 0.954, 0.9016], ["O", 0.1765, 0.8033, 0.812], ["Sc", 0.3136, 0.0091, 0.7357], ["B", 0.2147, 0.6955, 0.7], ["O", 0.6382, 0.4522, 0.6877], ["Sc", 0.1579, 0.0443, 0.796], ["O", 0.3997, 0.8106, 0.8219], ["B", 0.8636, 0.2134, 0.9343], ["Sc", 0.7885, 0.851, 0.7881], ["O", 0.1842, 0.6181, 0.842], ["B", 0.4783, 0.9812, 0.9347], ["O", 0.1603, 0.8285, 0.9626], ["O", 0.1937, 0.3493, 0.6404], ["O", 0.8329, 0.6589, 0.9644], ["O", 0.6703, 0.0282, 0.7051], ["B", 0.194, 0.1954, 0.8581], ["O", 0.0049, 0.5191, 0.9631], ["O", 0.535, 0.3687, 0.8592], ["O", 0.4983, 0.1012, 0.6993], ["Sc", 0.3182, 0.9865, 0.6685], ["B", 0.7113, 0.4107, 0.6716], ["O", 0.2263, 0.4973, 0.756], ["B", 0.1038, 0.0369, 0.7183], ["O", 0.4983, 0.3204, 0.9185], ["O", 0.4611, 0.4976, 0.6409], ["O", 0.0095, 0.0211, 0.6422], ["O", 0.8294, 0.1635, 0.6425], ["O", 0.2213, 0.1405, 0.8339], ["B", 0.6554, 0.176, 0.8296], ["O", 0.2922, 0.3449, 0.8655], ["O", 0.9807, 0.8377, 0.8011], ["Sc", 0.1481, 0.1697, 0.6674], ["O", 0.7453, 0.6756, 0.8607], ["B", 0.2536, 0.5064, 0.9498], ["O", 0.5825, 0.4209, 0.7618], ["O", 0.4786, 0.8772, 0.9182], ["O", 0.4959, 0.9914, 0.9645], ["O", 0.0319, 0.4103, 0.7907], ["Sc", 0.6796, 0.1486, 0.6681], ["B", 0.6417, 0.6455, 0.88], ["Sc", 0.5745, 0.2135, 0.7755], ["O", 0.0197, 0.3422, 0.8608], ["O", 0.6572, 0.8329, 0.9638], ["O", 0.3116, 0.1514, 0.6435], ["O", 0.1068, 0.9835, 0.7451], ["B", 0.5664, 0.0504, 0.7186], ["O", 0.434, 0.548, 0.7285], ["B", 0.33, 0.4932, 0.6517], ["O", 0.6415, 0.8807, 0.8089], ["Sc", 0.9744, 0.4456, 0.8284], ["O", 0.6779, 0.7005, 0.9095], ["O", 0.9305, 0.604, 0.8161], ["Sc", 0.6559, 0.4972, 0.9425], ["Sc", 0.5084, 0.7242, 0.9354], ["O", 0.661, 0.3412, 0.9645], ["O", 0.3249, 0.6417, 0.9653], ["O", 0.1873, 0.3758, 0.9637], ["B", 0.8994, 0.5161, 0.8906], ["O", 0.7737, 0.2192, 0.9128], ["O", 0.2303, 0.084, 0.7003], ["Sc", 0.8802, 0.1545, 0.8804], ["O", 0.5069, 0.5277, 0.9637], ["O", 0.3201, 0.6179, 0.642], ["B", 0.8229, 0.828, 0.9079], ["O", 0.8346, 0.4034, 0.6821], ["Sc", 0.0355, 0.0566, 0.9215], ["B", 0.9505, 0.1248, 0.7698], ["O", 0.0119, 0.0193, 0.9632], ["O", 0.8535, 0.5715, 0.7344], ["O", 0.7986, 0.5026, 0.9113], ["O", 0.8355, 0.4485, 0.8645], ["O", 0.7352, 0.7493, 0.6889], ["O", 0.7616, 0.3108, 0.7488], ["O", 0.6995, 0.3077, 0.8154], ["B", 0.254, 0.7446, 0.8258], ["O", 0.0815, 0.5799, 0.6924], ["O", 0.24, 0.8335, 0.7041], ["O", 0.946, 0.8279, 0.9141]]}, "structure_after_r2scan": {"lattice_angstrom": [[9.228, 5.328, 0.0], [-9.228, 5.328, 0.0], [0.0, 0.0, 45.17]], "sites_fractional": [["Si", 0.0, 0.5003, 0.607], ["Si", 0.1661, 0.8308, 0.6071], ["Si", 0.0003, 0.0015, 0.6067], ["Si", 0.1685, 0.3339, 0.6043], ["Si", 0.3296, 0.6575, 0.6072], ["Si", 0.3293, 0.1631, 0.607], ["Si", 0.4928, 0.4981, 0.6058], ["Si", 0.6681, 0.8293, 0.607], ["Si", 0.4983, 0.9987, 0.6066], ["Si", 0.6648, 0.3327, 0.6072], ["Si", 0.828, 0.6685, 0.6073], ["Si", 0.8336, 0.1643, 0.6066], ["C", 0.1662, 0.6647, 0.5932], ["C", 0.3325, 0.9987, 0.5927], ["C", 0.1661, 0.1658, 0.592], ["C", 0.331, 0.4981, 0.5901], ["C", 0.499, 0.8303, 0.5949], ["C", 0.4982, 0.3315, 0.594], ["C", 0.6626, 0.663, 0.5921], ["C", 0.832, 0.9979, 0.5928], ["C", 0.6662, 0.1667, 0.5933], ["C", 0.8317, 0.501, 0.5945], ["C", 0.9983, 0.8321, 0.5938], ["C", 0.999, 0.3329, 0.5932], ["Si", 0.1668, 0.6662, 0.5512], ["Si", 0.3332, 0.9999, 0.551], ["Si", 0.1668, 0.1663, 0.5506], ["Si", 0.333, 0.4999, 0.5498], ["Si", 0.4996, 0.8324, 0.5517], ["Si", 0.4995, 0.3327, 0.5513], ["Si", 0.6658, 0.666, 0.5508], ["Si", 0.833, 0.9994, 0.5511], ["Si", 0.6664, 0.1667, 0.5512], ["Si", 0.8329, 0.5005, 0.5515], ["Si", 0.9995, 0.833, 0.5515], ["Si", 0.9999, 0.3334, 0.551], ["C", 0.1667, 0.5, 0.5371], ["C", 0.3333, 0.8333, 0.5371], ["C", 0.1667, 1.0, 0.5371], ["C", 0.3333, 0.3333, 0.5371], ["C", 0.5, 0.6667, 0.5371], ["C", 0.5, 0.1667, 0.5371], ["C", 0.6667, 0.5, 0.5371], ["C", 0.8333, 0.8333, 0.5371], ["C", 0.6667, 1.0, 0.5371], ["C", 0.8333, 0.3333, 0.5371], ["C", 0.0, 0.6667, 0.5371], ["C", 0.0, 0.1667, 0.5371], ["Si", 0.1667, 0.5, 0.4952], ["Si", 0.3333, 0.8333, 0.4952], ["Si", 0.1667, 1.0, 0.4952], ["Si", 0.3333, 0.3333, 0.4952], ["Si", 0.5, 0.6667, 0.4952], ["Si", 0.5, 0.1667, 0.4952], ["Si", 0.6667, 0.5, 0.4952], ["Si", 0.8333, 0.8333, 0.4952], ["Si", 0.6667, 1.0, 0.4952], ["Si", 0.8333, 0.3333, 0.4952], ["Si", 0.0, 0.6667, 0.4952], ["Si", 0.0, 0.1667, 0.4952], ["C", 0.1667, 0.6667, 0.4812], ["C", 0.3333, 0.0, 0.4812], ["C", 0.1667, 0.1667, 0.4812], ["C", 0.3333, 0.5, 0.4812], ["C", 0.5, 0.8333, 0.4812], ["C", 0.5, 0.3333, 0.4812], ["C", 0.6667, 0.6667, 0.4812], ["C", 0.8333, 0.0, 0.4812], ["C", 0.6667, 0.1667, 0.4812], ["C", 0.8333, 0.5, 0.4812], ["C", 0.0, 0.8333, 0.4812], ["C", 0.0, 0.3333, 0.4812], ["Si", 0.1667, 0.6667, 0.4395], ["Si", 0.3333, 0.0, 0.4395], ["Si", 0.1667, 0.1667, 0.4395], ["Si", 0.3333, 0.5, 0.4395], ["Si", 0.5, 0.8333, 0.4395], ["Si", 0.5, 0.3333, 0.4395], ["Si", 0.6667, 0.6667, 0.4395], ["Si", 0.8333, 0.0, 0.4395], ["Si", 0.6667, 0.1667, 0.4395], ["Si", 0.8333, 0.5, 0.4395], ["Si", 0.0, 0.8333, 0.4395], ["Si", 0.0, 0.3333, 0.4395], ["C", 1.0, 0.5, 0.4256], ["C", 0.1667, 0.8333, 0.4256], ["C", 0.0, 0.0, 0.4256], ["C", 0.1667, 0.3333, 0.4256], ["C", 0.3333, 0.6667, 0.4256], ["C", 0.3333, 0.1667, 0.4256], ["C", 0.5, 0.5, 0.4256], ["C", 0.6667, 0.8333, 0.4256], ["C", 0.5, 1.0, 0.4256], ["C", 0.6667, 0.3333, 0.4256], ["C", 0.8333, 0.6667, 0.4256], ["C", 0.8333, 0.1667, 0.4256], ["Si", 1.0, 0.5, 0.3837], ["Si", 0.1667, 0.8333, 0.3837], ["Si", 0.0, 0.0, 0.3837], ["Si", 0.1667, 0.3333, 0.3837], ["Si", 0.3333, 0.6667, 0.3837], ["Si", 0.3333, 0.1667, 0.3837], ["Si", 0.5, 0.5, 0.3837], ["Si", 0.6667, 0.8333, 0.3837], ["Si", 0.5, 1.0, 0.3837], ["Si", 0.6667, 0.3333, 0.3837], ["Si", 0.8333, 0.6667, 0.3837], ["Si", 0.8333, 0.1667, 0.3837], ["C", 0.1667, 0.6667, 0.3698], ["C", 0.3333, 0.0, 0.3698], ["C", 0.1667, 0.1667, 0.3698], ["C", 0.3333, 0.5, 0.3698], ["C", 0.5, 0.8333, 0.3698], ["C", 0.5, 0.3333, 0.3698], ["C", 0.6667, 0.6667, 0.3698], ["C", 0.8333, 0.0, 0.3698], ["C", 0.6667, 0.1667, 0.3698], ["C", 0.8333, 0.5, 0.3698], ["C", 0.0, 0.8333, 0.3698], ["C", 0.0, 0.3333, 0.3698], ["H", 0.1667, 0.6667, 0.3461], ["H", 0.3333, 0.0, 0.3461], ["H", 0.1667, 0.1667, 0.3461], ["H", 0.3333, 0.5, 0.3461], ["H", 0.5, 0.8333, 0.3461], ["H", 0.5, 0.3333, 0.3461], ["H", 0.6667, 0.6667, 0.3461], ["H", 0.8333, 0.0, 0.3461], ["H", 0.6667, 0.1667, 0.3461], ["H", 0.8333, 0.5, 0.3461], ["H", 0.0, 0.8333, 0.3461], ["H", 0.0, 0.3333, 0.3461], ["Si", 0.0001, 0.5025, 0.9995], ["Si", 0.1668, 0.8339, 0.9988], ["Si", 0.0016, 0.0026, 0.9991], ["Si", 0.1699, 0.3397, 0.0005], ["Si", 0.3318, 0.6645, 0.0025], ["Si", 0.3384, 0.1689, 0.998], ["Si", 0.5016, 0.5056, 0.0004], ["Si", 0.6679, 0.8347, 0.9999], ["Si", 0.4998, 0.9988, 0.0005], ["Si", 0.6675, 0.3345, 0.0006], ["Si", 0.8346, 0.6669, 0.0009], ["Si", 0.8341, 0.1693, 0.9996], ["C", 0.1672, 0.6683, 0.0141], ["C", 0.3337, 0.0015, 0.0129], ["C", 0.171, 0.1705, 0.012], ["C", 0.3351, 0.5011, 0.0154], ["C", 0.4997, 0.8327, 0.0141], ["C", 0.4998, 0.3356, 0.0134], ["C", 0.669, 0.6693, 0.0143], ["C", 0.8346, 0.0026, 0.0131], ["C", 0.6667, 0.1664, 0.0137], ["C", 0.8342, 0.5002, 0.0146], ["C", 0.0013, 0.8356, 0.0135], ["C", 0.0008, 0.335, 0.0134], ["Si", 0.1664, 0.667, 0.0557], ["Si", 0.333, 0.0003, 0.0552], ["Si", 0.168, 0.1675, 0.0549], ["Si", 0.3338, 0.4998, 0.0564], ["Si", 0.4998, 0.8331, 0.0559], ["Si", 0.4994, 0.3335, 0.0554], ["Si", 0.6672, 0.6671, 0.0558], ["Si", 0.8335, 0.0003, 0.0553], ["Si", 0.6667, 0.1666, 0.0556], ["Si", 0.8336, 0.4999, 0.0558], ["Si", 0.0002, 0.8336, 0.0553], ["Si", 0.9999, 0.3336, 0.0554], ["C", 0.1667, 0.5, 0.0696], ["C", 0.3333, 0.8333, 0.0696], ["C", 0.1667, 1.0, 0.0696], ["C", 0.3333, 0.3333, 0.0696], ["C", 0.5, 0.6667, 0.0696], ["C", 0.5, 0.1667, 0.0696], ["C", 0.6667, 0.5, 0.0696], ["C", 0.8333, 0.8333, 0.0696], ["C", 0.6667, 1.0, 0.0696], ["C", 0.8333, 0.3333, 0.0696], ["C", 0.0, 0.6667, 0.0696], ["C", 0.0, 0.1667, 0.0696], ["Si", 0.1667, 0.5, 0.1115], ["Si", 0.3333, 0.8333, 0.1115], ["Si", 0.1667, 1.0, 0.1115], ["Si", 0.3333, 0.3333, 0.1115], ["Si", 0.5, 0.6667, 0.1115], ["Si", 0.5, 0.1667, 0.1115], ["Si", 0.6667, 0.5, 0.1115], ["Si", 0.8333, 0.8333, 0.1115], ["Si", 0.6667, 1.0, 0.1115], ["Si", 0.8333, 0.3333, 0.1115], ["Si", 0.0, 0.6667, 0.1115], ["Si", 0.0, 0.1667, 0.1115], ["C", 0.1667, 0.6667, 0.1254], ["C", 0.3333, 0.0, 0.1254], ["C", 0.1667, 0.1667, 0.1254], ["C", 0.3333, 0.5, 0.1254], ["C", 0.5, 0.8333, 0.1254], ["C", 0.5, 0.3333, 0.1254], ["C", 0.6667, 0.6667, 0.1254], ["C", 0.8333, 0.0, 0.1254], ["C", 0.6667, 0.1667, 0.1254], ["C", 0.8333, 0.5, 0.1254], ["C", 0.0, 0.8333, 0.1254], ["C", 0.0, 0.3333, 0.1254], ["Si", 0.1667, 0.6667, 0.1672], ["Si", 0.3333, 0.0, 0.1672], ["Si", 0.1667, 0.1667, 0.1672], ["Si", 0.3333, 0.5, 0.1672], ["Si", 0.5, 0.8333, 0.1672], ["Si", 0.5, 0.3333, 0.1672], ["Si", 0.6667, 0.6667, 0.1672], ["Si", 0.8333, 0.0, 0.1672], ["Si", 0.6667, 0.1667, 0.1672], ["Si", 0.8333, 0.5, 0.1672], ["Si", 0.0, 0.8333, 0.1672], ["Si", 0.0, 0.3333, 0.1672], ["C", 1.0, 0.5, 0.181], ["C", 0.1667, 0.8333, 0.181], ["C", 0.0, 0.0, 0.181], ["C", 0.1667, 0.3333, 0.181], ["C", 0.3333, 0.6667, 0.181], ["C", 0.3333, 0.1667, 0.181], ["C", 0.5, 0.5, 0.181], ["C", 0.6667, 0.8333, 0.181], ["C", 0.5, 1.0, 0.181], ["C", 0.6667, 0.3333, 0.181], ["C", 0.8333, 0.6667, 0.181], ["C", 0.8333, 0.1667, 0.181], ["Si", 1.0, 0.5, 0.223], ["Si", 0.1667, 0.8333, 0.223], ["Si", 0.0, 0.0, 0.223], ["Si", 0.1667, 0.3333, 0.223], ["Si", 0.3333, 0.6667, 0.223], ["Si", 0.3333, 0.1667, 0.223], ["Si", 0.5, 0.5, 0.223], ["Si", 0.6667, 0.8333, 0.223], ["Si", 0.5, 1.0, 0.223], ["Si", 0.6667, 0.3333, 0.223], ["Si", 0.8333, 0.6667, 0.223], ["Si", 0.8333, 0.1667, 0.223], ["C", 0.1667, 0.6667, 0.2369], ["C", 0.3333, 0.0, 0.2369], ["C", 0.1667, 0.1667, 0.2369], ["C", 0.3333, 0.5, 0.2369], ["C", 0.5, 0.8333, 0.2369], ["C", 0.5, 0.3333, 0.2369], ["C", 0.6667, 0.6667, 0.2369], ["C", 0.8333, 0.0, 0.2369], ["C", 0.6667, 0.1667, 0.2369], ["C", 0.8333, 0.5, 0.2369], ["C", 0.0, 0.8333, 0.2369], ["C", 0.0, 0.3333, 0.2369], ["H", 0.1667, 0.6667, 0.2606], ["H", 0.3333, 0.0, 0.2606], ["H", 0.1667, 0.1667, 0.2606], ["H", 0.3333, 0.5, 0.2606], ["H", 0.5, 0.8333, 0.2606], ["H", 0.5, 0.3333, 0.2606], ["H", 0.6667, 0.6667, 0.2606], ["H", 0.8333, 0.0, 0.2606], ["H", 0.6667, 0.1667, 0.2606], ["H", 0.8333, 0.5, 0.2606], ["H", 0.0, 0.8333, 0.2606], ["H", 0.0, 0.3333, 0.2606], ["O", 0.1782, 0.834, 0.6427], ["Sc", 0.6686, 0.5749, 0.7223], ["O", 0.0748, 0.1056, 0.877], ["O", 0.9838, 0.055, 0.7972], ["O", 0.692, 0.1436, 0.8577], ["O", 0.0732, 0.2361, 0.7595], ["O", 0.4335, 0.4972, 0.7809], ["O", 0.0024, 0.5042, 0.6431], ["O", 0.0032, 0.0502, 0.7051], ["O", 0.4597, 0.0863, 0.9216], ["O", 0.7294, 0.7535, 0.747], ["O", 0.9826, 0.2086, 0.9213], ["O", 0.5704, 0.0437, 0.811], ["B", 0.4414, 0.3942, 0.867], ["Sc", 0.7243, 0.5009, 0.8343], ["Sc", 0.1796, 0.4959, 0.882], ["O", 0.3605, 0.1033, 0.7743], ["O", 0.685, 0.8172, 0.6432], ["B", 0.9786, 0.4975, 0.6723], ["O", 0.3176, 0.4607, 0.6835], ["O", 0.4929, 0.5369, 0.8763], ["Sc", 0.005, 0.6699, 0.9395], ["O", 0.0419, 0.5694, 0.8984], ["O", 0.5005, 0.0103, 0.6433], ["B", 0.7406, 0.7431, 0.6587], ["B", 0.0277, 0.7255, 0.809], ["B", 0.5404, 0.8958, 0.8138], ["Sc", 0.6418, 0.2689, 0.8925], ["O", 0.8062, 0.6756, 0.6438], ["O", 0.2856, 0.524, 0.9207], ["O", 0.3286, 0.6672, 0.7078], ["B", 0.4385, 0.1923, 0.9363], ["B", 0.5636, 0.4954, 0.7812], ["O", 0.835, 0.023, 0.7578], ["B", 0.812, 0.4333, 0.7415], ["O", 0.6641, 0.3244, 0.6447], ["O", 0.667, 0.5862, 0.8006], ["Sc", 0.7897, 0.9206, 0.7186], ["O", 0.5223, 0.0198, 0.7468], ["B", 0.3546, 0.5555, 0.7057], ["O", 0.3515, 0.1683, 0.9605], ["B", 0.1075, 0.3695, 0.7706], ["O", 0.8303, 0.1776, 0.9635], ["B", 0.3648, 0.5072, 0.7568], ["O", 0.8199, 0.9414, 0.9023], ["O", 0.1792, 0.7831, 0.8107], ["Sc", 0.3172, 0.0012, 0.735], ["B", 0.2158, 0.6896, 0.7002], ["O", 0.6352, 0.4414, 0.6881], ["Sc", 0.162, 0.0273, 0.7962], ["O", 0.4025, 0.7933, 0.8219], ["B", 0.863, 0.2033, 0.9348], ["Sc", 0.7917, 0.8352, 0.7882], ["O", 0.1857, 0.6023, 0.842], ["B", 0.4749, 0.9743, 0.9353], ["O", 0.1585, 0.8246, 0.9628], ["O", 0.1946, 0.3473, 0.6408], ["O", 0.8318, 0.6532, 0.9645], ["O", 0.6747, 0.023, 0.7051], ["B", 0.1922, 0.1724, 0.8588], ["O", 0.0042, 0.5147, 0.9636], ["O", 0.5379, 0.35, 0.8592], ["O", 0.4997, 0.094, 0.6998], ["Sc", 0.3193, 0.9834, 0.6678], ["B", 0.7115, 0.4052, 0.6715], ["O", 0.2287, 0.4866, 0.7581], ["B", 0.1082, 0.0321, 0.7183], ["O", 0.498, 0.3132, 0.9185], ["O", 0.4625, 0.4972, 0.6412], ["O", 0.0104, 0.0198, 0.6425], ["O", 0.8309, 0.1621, 0.6427], ["O", 0.2204, 0.1139, 0.8351], ["B", 0.6575, 0.1595, 0.8297], ["O", 0.2934, 0.3189, 0.8666], ["O", 0.9846, 0.8186, 0.7998], ["Sc", 0.1523, 0.1677, 0.6671], ["O", 0.7434, 0.6583, 0.8609], ["B", 0.2551, 0.5027, 0.9502], ["O", 0.5818, 0.406, 0.7621], ["O", 0.4737, 0.8688, 0.919], ["O", 0.4971, 0.9897, 0.9648], ["O", 0.028, 0.3854, 0.7913], ["Sc", 0.6799, 0.1429, 0.6677], ["B", 0.6394, 0.6278, 0.8801], ["Sc", 0.5775, 0.2008, 0.7755], ["O", 0.0213, 0.3294, 0.862], ["O", 0.6572, 0.8301, 0.9641], ["O", 0.3133, 0.1495, 0.6436], ["O", 0.1119, 0.9773, 0.745], ["B", 0.5699, 0.0433, 0.7185], ["O", 0.4347, 0.541, 0.7292], ["B", 0.3311, 0.4916, 0.6518], ["O", 0.6458, 0.8667, 0.809], ["Sc", 0.9738, 0.4267, 0.829], ["O", 0.6754, 0.6882, 0.9092], ["O", 0.9334, 0.5874, 0.8166], ["Sc", 0.6548, 0.4921, 0.9427], ["Sc", 0.5105, 0.7188, 0.936], ["O", 0.659, 0.338, 0.9648], ["O", 0.326, 0.6387, 0.9654], ["O", 0.1861, 0.3728, 0.9641], ["B", 0.8987, 0.5035, 0.8911], ["O", 0.7722, 0.2075, 0.9131], ["O", 0.2343, 0.0801, 0.7004], ["Sc", 0.8784, 0.14, 0.8809], ["O", 0.507, 0.5235, 0.9639], ["O", 0.32, 0.6161, 0.6426], ["B", 0.8198, 0.8163, 0.9078], ["O", 0.836, 0.4016, 0.6826], ["Sc", 0.0343, 0.0439, 0.9222], ["B", 0.962, 0.1094, 0.7716], ["O", 0.0088, 0.0122, 0.9635], ["O", 0.8507, 0.5626, 0.7349], ["O", 0.7974, 0.4903, 0.9117], ["O", 0.8362, 0.4345, 0.865], ["O", 0.7334, 0.7423, 0.689], ["O", 0.764, 0.3017, 0.7482], ["O", 0.703, 0.292, 0.8156], ["B", 0.2563, 0.7258, 0.8251], ["O", 0.0829, 0.574, 0.6926], ["O", 0.2421, 0.8278, 0.704], ["O", 0.9433, 0.817, 0.914]]}, "definitions": "The barrier for holes is the channel's valence edge less the insulator's, and that for electrons is the insulator's conduction edge less the channel's. By our own rule, the glass's valence edge passes over one filled level for every 20 anions, which in oxides usually puts it 0.2 to 0.7 eV under the highest, and with nitrogen can put it further. Its conduction edge passes over up to as many empty levels that are spread over fewer than ten atoms.", "run_times": ["r²SCAN and HSE06 on the channel's crystal (8 atoms): 8 s on 16 vCPUs (Intel Xeon).", "melt, quench and vibrations of the glass with PET-MAD, 6 runs (120 atoms): 2,357 to 3,299 s each on 4 vCPUs (AMD EPYC).", "r²SCAN relaxation of the glass in the DFT code, 6 runs (120 atoms): 150 to 556 s each on 16 vCPUs (AMD EPYC).", "levels of the glass in the DFT code, once with HSE06 and twice with dielectric-dependent PBE0, 6 runs (120 atoms): 279 to 596 s each on 16 vCPUs (AMD EPYC, Intel Xeon).", "melt and quench of the insulator on the channel with PET-MAD, 10 runs (290 atoms): 1,171 to 2,320 s each on 16 vCPUs (AMD EPYC, Intel Xeon).", "r²SCAN relaxation of the stack in the DFT code, 10 runs (386 atoms): 237 to 563 s each on 16 vCPUs (AMD EPYC, Intel Xeon)."]}